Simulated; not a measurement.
{"formula": "HfTi2Ni2Pd2As4", "space_group": "Pm", "property": "Bader charges", "method": {"name": "r²SCAN, with Bader's analysis of the density", "program": "our DFT code", "known_error": "In our tests on over 100 crystals, our DFT code's and VASP's mean charges of an element differed by 0.01 e in the median, and by about 0.3 e at most, in perchlorates, where our DFT code's match a calculation with all the electrons."}, "notes": ["Sites are numbered by element in the order of the structure's list, and are given only where an element's atoms differ by 0.05 e or more.", "A Bader charge is not an oxidation state: in a salt it's usually smaller, and in an alloy it also counts how the atoms share the space.", "Our own script averages the atoms' charges, and gives any maximum of the density on a bond between two like atoms of a non-metal or metalloid to those atoms.", "Electrons between the atoms, as in an electride, count as an atom's unless the density has a maximum there.", "The values leave out spin–orbit coupling."], "structure": {"cell": {"a": 6.289, "b": 3.79, "c": 7.384, "beta": 89.98}, "sites": [["Hf", "1a", 0, 0, 0], ["Ti", "1b", 0.0812, 0.5, 0.3703], ["Ti", "1b", 0.5779, 0.5, 0.5043], ["Ni", "1a", 0.8974, 0, 0.6287], ["Ni", "1b", 0.6982, 0.5, 0.1266], ["Pd", "1a", 0.4082, 0, 0.2406], ["Pd", "1b", 0.1649, 0.5, 0.7422], ["As", "1a", 0.2995, 0, 0.5616], ["As", "1a", 0.7976, 0, 0.3223], ["As", "1b", 0.3057, 0.5, 0.0554], ["As", "1b", 0.7574, 0.5, 0.8069]], "relaxed_in": "r²SCAN", "starting_structure": "a calculated one from the Open Quantum Materials Database"}, "values": {"mean_charges_e": {"Hf": 1.74, "Ti": 1.44, "Ni": -0.14, "Pd": -0.51, "As": -0.83}, "charges_of_unlike_sites_e": {"As1": -0.77, "As2": -1.15, "As3": -0.7, "As4": -0.7}, "mean_basin_volumes_Å3": {"Hf": 13.4, "Ti": 10.5, "Ni": 13.1, "Pd": 17.4, "As": 20.2}}, "ground_state": {"method": "r²SCAN", "program": "our DFT code", "energy_above_hull_meV_per_atom": 42, "magnetic_order": "none"}, "run_times": {"this_property": ["Our DFT code, r²SCAN single point with Bader charges (11 atoms, 480 k-points): 49 s on 16 vCPUs (Intel Xeon)."]}}